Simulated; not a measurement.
{"formula": "C12H7Br2N", "space_group": "P2_1", "property": "orbital make-up of the electronic states", "method": {"name": "r²SCAN+rVV10, with Löwdin's projections of the states", "program": "our DFT code", "known_error": "In our tests on 61 crystals, our DFT code and VASP agreed within 0.05 eV on a centre and 1 point on a share nine times in ten, but another choice of orbitals often changes a share by 10 to 60% of itself, and typically moves a centre by 0.1 eV, or by 0.3 for an early metal's d and 0.7 for a metal's p."}, "notes": ["Our DFT code projects the states on free atoms' orbitals, made orthogonal by Löwdin's method, and our own script averages over energy, so counts and shares are approximate.", "A shell's centre is the mean energy of the middle 80% of its filled states, over all its element's atoms, and its marks are the means around their 10% and 90% points. Its count includes its share of the bonds, so a formally empty shell has one too.", "Energies are from the valence-band top, and states are counted down to −12 eV. A shell may have gaps between its marks, so its centre is a mean and needn't be a level. Weight in a distant band can pull a mark far out, and the centre too.", "The shares of the highest filled and the lowest empty state are means over any states that are degenerate with them. Those within 0.3 eV can differ, since a flatter band nearby can outweigh that state.", "The rest of the states lies in shells that aren't named, such as most elements' outer s, or in no orbital, as between the atoms.", "These states are calculated without spin–orbit coupling, which would split Br 4p.", "The remaining notes are on the crystal's structure and ground state.", "In a crystal of molecules, the gap in r²SCAN+rVV10 was typically 35 to 45% narrower than by G₀W₀ in our tests."], "caution": "Some of these results are doubtful; see the notes after them.", "structure": {"cell": {"a": 3.864, "b": 10.93, "c": 11.803, "beta": 89.71}, "sites": [["C", "2a", 0.0478, 0, 0.4309], ["C", "2a", 0.0796, 0.9218, 0.8417], ["C", "2a", 0.1105, 0.9515, 0.5378], ["C", "2a", 0.126, 0.9156, 0.7249], ["C", "2a", 0.1511, 0.9329, 0.3369], ["C", "2a", 0.1936, 0.8238, 0.9063], ["C", "2a", 0.2788, 0.8372, 0.552], ["C", "2a", 0.2876, 0.8142, 0.672], ["C", "2a", 0.3222, 0.8213, 0.3511], ["C", "2a", 0.3537, 0.7239, 0.8537], ["C", "2a", 0.3908, 0.772, 0.4567], ["C", "2a", 0.4059, 0.7171, 0.7381], ["H", "2a", 0.0487, 0.499, 0.1187], ["H", "2a", 0.0812, 0.5871, 0.5796], ["H", "2a", 0.1025, 0.5761, 0.3415], ["H", "2a", 0.0996, 0.9668, 0.2524], ["H", "2a", 0.1553, 0.8241, 0.9973], ["H", "2a", 0.4691, 0.1865, 0.5349], ["H", "2a", 0.467, 0.1387, 0.2996], ["N", "2a", 0.0263, 0.9975, 0.6427], ["Br", "2a", 0.467, 0.7353, 0.2185], ["Br", "2a", 0.4931, 0.0909, 0.055]], "relaxed_in": "r²SCAN+rVV10", "starting_structure": "a measured one from the Crystallography Open Database"}, "values": {"filled_shells": {"C 2p": {"electrons_per_atom": 2.8, "centre_eV": -5.17, "lower_mark_eV": -9.8, "upper_mark_eV": -1.1}, "H 1s": {"electrons_per_atom": 0.7, "centre_eV": -6.55, "lower_mark_eV": -10.3, "upper_mark_eV": -3.7}, "N 2p": {"electrons_per_atom": 3.6, "centre_eV": -6.29, "lower_mark_eV": -10.4, "upper_mark_eV": -0.9}, "Br 4p": {"electrons_per_atom": 5.0, "centre_eV": -2.75, "lower_mark_eV": -5.7, "upper_mark_eV": -1.3}}, "shares_within_0.3_eV_of_the_valence_band_top_percent": {"C 2p": 67, "N 2p": 18, "Br 4p": 14, "the rest": 1}, "shares_within_0.3_eV_of_the_conduction_band_bottom_percent": {"C 2p": 92, "N 2p": 1, "H 1s": 1, "the rest": 6}, "shares_of_the_highest_filled_state_percent": {"C 2p": 62, "N 2p": 21, "Br 4p": 16, "the rest": 1}, "shares_of_the_lowest_empty_state_percent": {"C 2p": 90, "H 1s": 1, "N 2p": 1, "Br 4p": 1, "the rest": 7}}, "ground_state": {"method": "r²SCAN+rVV10", "program": "our DFT code", "energy_above_hull_meV_per_atom": 238, "magnetic_order": "none"}, "notes_on_the_results": {"notes": ["What a shell has below the lowest energy that is counted, as in the 2s bands of N, O and F, is left out, so its count can be short. That limit may run through a band here, so the marks and centres of H 1s and N 2p may depend on it.", "The remaining notes are on the crystal's structure and ground state.", "Its volume ends 5% smaller than in the measured structure from which it began. The calculation leaves out thermal and zero-point expansion."]}, "run_times": {"this_property": ["Our DFT code, r²SCAN+rVV10 single point with density of states (44 atoms, 63 k-points, 350-point k-mesh for the density of states): 2.6 min on 16 vCPUs (Intel Xeon)."]}}